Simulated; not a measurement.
{"fragment": "CH3", "formula": "CH3", "covered_by": "Ni*, 18 in the cell, or 15.6 a nm²", "face": "NiSi₂(111)", "about": "Part of a network of reactions for the thermal atomic layer deposition of NiSi2 on itself. The slab was cut from the crystal at rev-vdW-DF2's lattice (a = 5.437 Å), and is 10.9 Å thick, with its lowest 50% of atoms held and Si outermost. In rev-vdW-DF2 it had the lowest surface energy of 18 endings of 9 low-index faces that aren't polar, each in its smallest cell, at chemical potentials midway between those of the film's equilibria with its two neighbouring solids. In rev-vdW-DF2's tests of this slab with Cl, CO and an adatom, a finer k-mesh than the energies' moved an energy of adsorption by up to 0.02 eV (2.5%), a wider cell (where the site was the same) by 0.009 eV (1.1%), and more held layers by 0.01 eV (1.2%), where the percentages are of those energies' mean size.", "method": "Plane-wave PAW DFT in our DFT code. rev-vdW-DF2 made the structures and vibrations, from starts that learned potentials proposed, and r²SCAN+rVV10, optB88-vdW and RPBE are single points on those structures. optB88-vdW is close kin to rev-vdW-DF2, so their agreement shows little. RPBE has no dispersion, so it binds large fragments too weakly, to the slab and to each other. A star marks what is adsorbed. Energies are electronic, with no zero-point energy unless they say so. PET-MAD ran with D3 dispersion. The slab is Ni36Si72, with its lowest 54 atoms held, in a cell of 1.15 nm² by 27.5 Å, with a dipole correction. Its k-mesh is 2×2 shifted for structures and 3×3 shifted for energies, which are extrapolated from a Gaussian smearing of 0.2 eV. Each energy had a search for lower electronic states. rev-vdW-DF2's also tested for a magnet, and the other methods have spin only where it found one. But r²SCAN+rVV10, which favours magnets, was tried with spin on this layer in any case. In a bond or a structure the slab's atoms are marked (s) and the layer's (l), and z is from the slab's highest atom under the layer alone. Atoms count as bonded within 1.22 times the sum of their covalent radii plus 0.1 Å, and hollows of different stacking aren't told apart. Wavenumbers are with the slab held still, so by the reduced mass the stretch of a bond to one of its atoms is too low, by up to about half where that atom is much the lighter. The layer is held still too, so the stretch of a heavy atom's bond to one of its light atoms can be several times too low. The layer serves as the surface. Its atoms stay near their places in the lowest arrangement found in which all touch the slab, and none of the slab's moves by over about 1.8 Å. Each energy is taken against that layer alone. Whatever the equation names is added to the whole layer. Whether such a layer would form, or last at a process's temperature, isn't tested here.", "the_layer_alone_in_rev-vdW-DF2": {"copies_by_their_bonds": {"Ni to 3 Ni and 4 Si": 9, "Ni to 1 Ni and 3 Si": 9}, "contacts_of_bonding_length_between_copies": {"Ni–Ni": 27}, "it_rebuilds_the_face": "It moves atoms of the slab by up to about 1.4 Å."}, "known_errors": ["Against 9 binding energies of H, O and small molecules on Ru, Rh and Ir, derived from measurements, the mean absolute error was 0.33 eV (29% of the mean size) in rev-vdW-DF2, 0.49 (43%) in r²SCAN+rVV10, 0.33 (29%) in optB88-vdW and 0.29 (25%) in RPBE. In rev-vdW-DF2, all of them were too strong. RPBE's error is mostly that of NH₃ and two alkanes, which it binds too weakly or not at all. In rev-vdW-DF2, 7 differences between them of over 0.2 eV (0.61 on average) were 25% off, and 100% had the right sign. So rev-vdW-DF2 missed our pass mark (0.2 eV and 25%, with differences under 50% off and 85% right in sign). Trends between faces are barely tested. No measured case had a halogen, a precursor or a large ligand, or was on Mo or a compound.", "That check is of clean faces. Among spectators only two values were checked, water's binding among O on Ru and CO's barrier to burning among O on Rh (with 0.44 of a layer, against the measured 0.5), and the mean absolute error was 0.18 eV (20% of the mean size) in rev-vdW-DF2, 0.33 (37%) in r²SCAN+rVV10, 0.18 (21%) in optB88-vdW and 0.27 (30%) in RPBE. These are too few for a pass.", "A lower arrangement may exist. A fragment that is no step's reactant has seldom had such a start.", "Of 161 random states and tops on covered faces, a search twice as long from another seed found one lower by over 0.1 eV for 29 (18%), by 1.12 eV at most, and only a higher one for 25. It found one for 1 of the 2 that had none.", "In 14 random cases with no spin in the narrower cells, VASP's r²SCAN+rVV10 gave the saddles' heights over their two ends within 0.008 eV of this program's on average (1.0% of their mean size), and 0.04 eV at worst."], "search": "The learned potential PET-MAD relaxed 32 starts, and then 16 changes to the lowest. Another learned potential relaxed the lowest again, with more starts. DFT relaxed 5 of the proposed structures.", "reaction": "CH3(g) → CH3*", "its_energy_eV": {"covered": {"rev-vdW-DF2": -1.81, "r²SCAN+rVV10": -1.75, "optB88-vdW": -1.78, "RPBE": -1.36, "range": "0.45 eV, 27% of their mean size (0.06 eV without RPBE)", "signs": "agree"}, "clean": {"rev-vdW-DF2": -2.7, "r²SCAN+rVV10": -2.71, "optB88-vdW": -2.69, "RPBE": -2.29}}, "rise_from_the_clean_face_eV": {"rev-vdW-DF2": 0.89, "r²SCAN+rVV10": 0.95, "optB88-vdW": 0.91, "RPBE": 0.92, "range": "0.06 eV, 7% of their mean size (0.06 eV without RPBE)", "signs": "agree"}, "in_rev-vdW-DF2": {"bonded": "C to 1 Ni", "bonded_on_the_clean_face": "C to 1 Si", "bonds_to_the_slab_Å": {"C1–Ni(l)": [1.95]}, "own_bonds_Å": {"C1–H2": 1.1, "C1–H3": 1.1, "C1–H4": 1.1}, "bader_charge_e": -0.18, "bader_charges_e": {"C1": -0.2, "H2": 0.01, "H3": 0.01, "H4": 0.01}, "work_function_eV": {"the_layer_alone": 4.96, "with_it": 4.92}, "wavenumbers_cm-1": "71 73 113 449 612 614 1083 1386 1386 2946 3048 3049", "structure_Å": "C1 0.00 0.00 2.62; H2 0.01 -1.04 2.96; H3 -0.91 0.52 2.96; H4 0.90 0.53 2.96; Ni(l) 0.00 0.00 0.67"}, "run_times": ["a search for a fragment's layers with the learned potential PET-MAD (135 atoms): 3,081 s on 16 vCPUs (AMD EPYC).", "anneals by molecular dynamics, and relaxations with a learned potential, and not DFT (126 atoms): 50 s on one shared H100.", "relaxations with a learned potential, and not DFT, 2 runs (126 to 130 atoms): 1 to 9 s each on one shared H100.", "rev-vdW-DF2 relaxation of a slab in our DFT code, 7 runs (126 to 130 atoms): 156 to 396 s each on 16 vCPUs (AMD EPYC, Intel Xeon).", "rev-vdW-DF2 single point on a slab in our DFT code, with a search for lower electronic states, 4 runs (126 to 130 atoms): 46 to 1,391 s each on 16 vCPUs (AMD EPYC, Intel Xeon).", "a search for a fragment's poses with the learned potential PET-MAD (130 atoms): 203 s on 16 vCPUs (Intel Xeon).", "r²SCAN+rVV10 single point on a slab in our DFT code, with a search for lower electronic states, 2 runs (126 to 130 atoms): 193 to 280 s each on 16 vCPUs (AMD EPYC).", "optB88-vdW single point on a slab in our DFT code, with a search for lower electronic states, 2 runs (126 to 130 atoms): 78 to 114 s each on 16 vCPUs (AMD EPYC, Intel Xeon).", "RPBE single point on a slab in our DFT code, with a search for lower electronic states, 2 runs (126 to 130 atoms): 69 to 213 s each on 16 vCPUs (AMD EPYC, Intel Xeon).", "r²SCAN+rVV10 single point on a slab in our DFT code, with a search for lower electronic states, 2 runs (126 to 130 atoms): 386 to 407 s each on 32 vCPUs (AMD EPYC).", "rev-vdW-DF2 force constants of an adsorbate by finite differences in our DFT code (130 atoms): 447 s on 16 vCPUs (AMD EPYC)."]}